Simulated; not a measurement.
{"formula": "Pr(OH)3", "space_group": "P6_3/m", "property": "orbital make-up of the electronic states", "method": {"name": "r²SCAN, with Löwdin's projections of the states", "program": "our DFT code", "known_error": "In our tests on 61 crystals, our DFT code and VASP agreed within 0.05 eV on a centre and 1 point on a share nine times in ten, but another choice of orbitals often changes a share by 10 to 60% of itself, and typically moves a centre by 0.1 eV, or by 0.3 for an early metal's d and 0.7 for a metal's p."}, "notes": ["Our DFT code projects the states on free atoms' orbitals, made orthogonal by Löwdin's method, and our own script averages over energy, so counts and shares are approximate.", "A shell's centre is the mean energy of the middle 80% of its filled states, over all its element's atoms, and its marks are the means around their 10% and 90% points. Its count includes its share of the bonds, so a formally empty shell has one too.", "What a shell has below the lowest energy that is counted, as in the 2s bands of N, O and F, is left out, so its count can be short.", "Energies are from the valence-band top, and states are counted down to −12 eV. A shell may have gaps between its marks, so its centre is a mean and needn't be a level. Weight in a distant band can pull a mark far out, and the centre too.", "The shares of the highest filled and the lowest empty state are means over any states that are degenerate with them. Those within 0.3 eV can differ, since a flatter band nearby can outweigh that state.", "The d shell of Pr is wide enough to take in part of the neighbours' states, so its weight in the filled states can be too high.", "The remaining notes are on the crystal's structure and ground state.", "Pr is calculated as trivalent, with its 4f electrons held in the core, so their moment and levels are left out. Its PAW file is pslibrary's, regenerated with an added f projector that was set by agreement with VASP.", "Pr's filled 4f level can really lie above the anions' bands, and narrow the gap greatly.", "The gap in r²SCAN is usually too narrow, unless a real 4f level lies inside it."], "caution": "Some of these results are doubtful; see the notes after them.", "structure": {"cell": {"a": 6.494, "c": 3.773}, "sites": [["Pr", "2c", "1/3", "2/3", 0.25], ["O", "6h", 0.3921, 0.0819, 0.25], ["H", "6h", 0.2749, 0.1313, 0.25]], "relaxed_in": "r²SCAN", "starting_structure": "a calculated one from the Materials Project"}, "values": {"filled_shells": {"Pr 5d": {"electrons_per_atom": 1.2, "centre_eV": -2.63, "lower_mark_eV": -5.5, "upper_mark_eV": -1.2}, "O 2p": {"electrons_per_atom": 4.9, "centre_eV": -2.31, "lower_mark_eV": -5.4, "upper_mark_eV": -0.7}, "H 1s": {"electrons_per_atom": 0.3, "centre_eV": -5.13, "lower_mark_eV": -5.6, "upper_mark_eV": -4.2}}, "shares_within_0.3_eV_of_the_valence_band_top_percent": {"O 2p": 97, "the rest": 2}, "shares_within_0.3_eV_of_the_conduction_band_bottom_percent": {"H 1s": 39, "O 2p": 14, "the rest": 48}, "shares_of_the_highest_filled_state_percent": {"O 2p": 98, "the rest": 2}, "shares_of_the_lowest_empty_state_percent": {"H 1s": 37, "O 2p": 11, "the rest": 52}}, "ground_state": {"method": "r²SCAN", "program": "our DFT code", "energy_above_hull_meV_per_atom": 0, "magnetic_order_without_4f_moments": "none"}, "notes_on_the_results": {"notes": ["The rest of the states lies in shells that aren't named, such as most elements' outer s, or in no orbital, as between the atoms. At the conduction-band bottom it is so large that the named shells are a poor description. Most metals' empty p shells aren't projected on, so their neighbours' counts and shares take in part of that weight.", "The remaining notes are on the crystal's structure and ground state.", "Learned potentials relaxed some other structures of this formula and put them higher, and DFT didn't calculate them, so one may still be lower."]}, "run_times": {"this_property": ["Our DFT code, r²SCAN single point with density of states (14 atoms, 175 k-points, 1,500-point k-mesh for the density of states): 8 s on 16 vCPUs (AMD EPYC)."]}}